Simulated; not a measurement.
{"formula": "CdTaSbO6", "space_group": "P-31c", "property": "relaxed structure and formation energy", "method": {"name": "r²SCAN", "program": "dft", "known_error": "On oxides and halides in our tests, it missed measured formation enthalpies by 0.07 eV per atom and volumes by 1% on average. Its competing phases and elements may have used any of our builds. Put on one zero, their energies agreed within 0.13 meV per atom in nine of ten, but about one magnetic run in fifty ended in another state."}, "notes": ["A learned potential took the relaxation's first steps, and DFT finished it. No distortion of lower symmetry was looked for, except any that an order of spins or orbitals brings, so the crystal may be unstable against one.", "The values with spin–orbit coupling rest on a further run, with no atom moved. All the others leave it out.", "The hull is built from a list of measured and predicted phases of these elements, in the same method. Most of those were relaxed by a learned potential and then loosely by DFT, which in a few left the potential's cell as it was.", "In our tests the cohesive energies of 22 transition metals missed by 0.4 eV per atom on average, and a compound carries its elements' errors in proportion.", "Our list of phases has no other structure of this formula, so none was compared.", "In a wide-gap oxide of Ti, V, Nb, Ta, Mo or W, the gap in r²SCAN is typically 0 to 15% below the measured edge of absorption, by our tests."], "values": {"formation_energy_eV_per_atom": -2.089, "energy_above_hull_meV_per_atom": 58, "cohesive_energy_eV_per_atom": 5.27, "band_gap_eV": 3.22, "gap_is_direct": false, "least_direct_gap_eV": 3.49, "density_g_per_cm3": 7.33, "volume_Å3_per_atom": 12.86, "magnetic_order": "none", "formation_energy_with_spin_orbit_eV_per_atom": -2.082, "band_gap_with_spin_orbit_eV": 3.22, "least_direct_gap_with_spin_orbit_eV": 3.47, "dimensions_of_bonding": 3, "is_polar": false, "nearest_neighbours_Å": {"Sb–O": 1.99, "Ta–O": 1.99, "Cd–O": 2.35}, "neighbours": {"Cd": "6 O at 2.35 Å [CdO₆ octahedron]", "Ta": "6 O at 1.99 Å [TaO₆ octahedron, angles 80 to 94°]", "Sb": "6 O at 1.99 Å [SbO₆ octahedron, angles 80 to 94°]", "O": "1 Sb at 1.99 Å, 1 Ta at 1.99 Å (Sb–O–Ta 100°) and 1 Cd at 2.35 Å"}, "shortest_distances_of_other_pairs_Å": {"Ta–Sb": 3.05, "Cd–Ta": 3.88, "Cd–Sb": 3.88}, "lowest_mixture_of_other_formulas": [{"formula": "Cd2Sb2O7", "space_group": "Fd-3m", "share_of_atoms": 0.611, "formation_energy_eV_per_atom": -1.547, "structure_is_from": "the Materials Project"}, {"formula": "Ta2O5", "space_group": "C2/c", "share_of_atoms": 0.389, "formation_energy_eV_per_atom": -3.09, "structure_is_by_analogy": true}], "energy_above_that_mixture_meV_per_atom": 58}, "structure": {"cell": {"a": 5.287, "c": 9.562}, "sites": [["Cd", "2b", 0, 0, 0], ["Ta", "2c", "1/3", "2/3", 0.25], ["Sb", "2d", "2/3", "1/3", 0.25], ["O", "12i", -0.001, 0.3671, 0.1381]], "relaxed_in": "r²SCAN", "before_relaxation": {"source": "a calculated one from the Alexandria database", "space_group": "P-31c", "cell": {"a": 5.347, "c": 9.76}, "sites": [["Cd", "2b", 0, 0, 0], ["Ta", "2c", "1/3", "2/3", 0.25], ["Sb", "2d", "2/3", "1/3", 0.25], ["O", "12i", 0.0003, 0.3684, 0.139]]}}, "notes_on_the_results": {"notes": ["Through its 6 O, Cd shares corners with 6 Ta and 6 Sb. Through its 6 O, Ta shares edges with 3 Sb, and corners with 6 Cd. Through its 6 O, Sb shares edges with 3 Ta, and corners with 6 Cd.", "The formation energy is relative to hcp Cd, bcc Ta, rhombohedral Sb and O₂ molecules.", "No moments survive from a start with parallel spins.", "The band gap is indirect, from M to Γ. The least direct gap lies at Γ."]}, "run_times": {"relaxation_and_ground_state": ["The learned potential PET-MAD, first guess at the structure, which DFT may not use (18 atoms): 7 s on 4 vCPUs (AMD EPYC).", "r²SCAN single point, 3 runs (18 atoms): from 10 s (32 k-points) to 21 s (196 k-points) on 4 vCPUs (Intel Xeon), summing to 51 s.", "r²SCAN relaxation (18 atoms, 48 k-points, 5 steps): 17 s on 4 vCPUs (Intel Xeon).", "r²SCAN single point with band energies (18 atoms, 48 k-points, bands at 52 k-points): 7 s on 16 vCPUs (Intel Xeon).", "r²SCAN single point with band energies (18 atoms, 48 k-points, bands at 9 k-points): 8 s on 4 vCPUs (Intel Xeon).", "r²SCAN+SOC single point with band energies (18 atoms, 32 k-points, bands at 10 k-points): 8 s on 16 vCPUs (Intel Xeon).", "Together these used 9.5 vCPU-minutes."]}}